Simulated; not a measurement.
{"formula": "CdInBr2F", "space_group": "P2_1/m", "property": "spin–orbit splittings at the band edges", "method": {"name": "r²SCAN with spin–orbit coupling", "program": "dft", "known_error": "In our tests on 11 semiconductors with no atom heavier than tellurium, r²SCAN's split-off energies were typically 5% under the measured ones (in Carrier and Wei, arXiv:cond-mat/0403409), while its gaps are usually too narrow, and its spin splittings have had only one test against measurement (Sakano et al., arXiv:1205.3005)."}, "notes": ["The bands, and so the gap, were made self-consistent with spin–orbit coupling, with no atom moved.", "The crystal has an inversion, which with time reversal keeps every level twofold, so no band's spins are split.", "Coordinates of k are in the reciprocal axes of the conventional cell.", "The remaining notes are on the crystal's structure and ground state.", "The gap of a halide in r²SCAN+rVV10 is typically 25 to 35% too narrow, by our tests."], "caution": "The crystal's structure or ground state is in some doubt; see the notes after the results.", "structure": {"cell": {"a": 8.205, "b": 3.949, "c": 9.015, "beta": 110.97}, "sites": [["Cd", "2e", 0.1429, 0.25, 0.1938], ["In", "2e", 0.3949, 0.25, 0.6395], ["Br", "2e", 0.7845, 0.25, -0.0081], ["Br", "2e", 0.9172, 0.25, 0.6271], ["F", "2e", 0.4196, 0.25, 0.3789]], "relaxed_in": "r²SCAN+rVV10", "starting_structure": "a calculated one from the Alexandria database"}, "values": {"r²SCAN_gap_without_the_coupling_eV": 2.69, "r²SCAN_gap_with_the_coupling_eV": 2.69, "valence_top_at": "near k = (0, 0.41, 0)", "conduction_bottom_at": "zone-boundary point k = (0.5, 0, 0)", "valence_spin_splitting_meV": 0, "valence_spin_splitting_coefficient_α_eV_Å": 0, "conduction_spin_splitting_meV": 0, "conduction_spin_splitting_coefficient_α_eV_Å": 0}, "ground_state": {"method": "r²SCAN+rVV10", "program": "dft", "energy_above_hull_meV_per_atom": 42, "magnetic_order": "none"}, "notes_on_the_results": {"notes": ["Without the coupling, neither edge is a threefold level that lies clear of the other bands, so no split-off energy is given.", "The remaining notes are on the crystal's structure and ground state.", "The crystal's relaxation moved far from the starting structure."]}, "run_times": {"this_property": ["r²SCAN single point, 2 runs (10 atoms): 12 s (36 k-points) and 12 s (144 k-points) on 4 vCPUs.", "r²SCAN single point with band energies (10 atoms, 36 k-points, bands at 85 k-points): 9 s on 16 vCPUs (Intel Xeon).", "r²SCAN single point with band energies, 2 runs (10 atoms, 36 k-points): 14 s (bands at 32 k-points) and 14 s (bands at 10 k-points) on 4 vCPUs (Intel Xeon).", "r²SCAN+SOC single point with band energies (10 atoms, 36 k-points, with a search for the band edges over many further k-points): 9 s on 16 vCPUs (AMD EPYC).", "Together these used 8.3 vCPU-minutes."]}}